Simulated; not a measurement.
{"formula": "Pd8CuSb2", "space_group": "Immm", "property": "electric field gradients and quadrupole couplings", "method": {"name": "r²SCAN", "program": "our DFT code", "known_error": "In our tests on 74 crystals, 83 quadrupole couplings of various elements lay typically 10% from the measured ones, and within 25% four times in five, though small ones can be far off."}, "notes": ["The gradients are for atoms at rest. Vzz is the tensor's principal value of largest size. A coupling is the size of eQVzz/h, for the isotope's tabulated quadrupole moment Q (Stone, IAEA, INDC(NDS)-0833, 2021). A site's number counts its element's sites in the structure's order.", "Spin–orbit coupling is left out, which can move the gradients at and beside Sb. In our tests it moved some heavy elements' by next to nothing, and Bi's in Bi₂Se₃ by over half."], "caution": "Some of these results are doubtful; see the notes after them.", "values": {"sites": {"Pd1": {"Vzz_1e21_V_per_m2": -2.42, "asymmetry": 0.1, "isotope": "105Pd", "quadrupole_coupling_size_MHz": 38.7, "highest_NQR_line_MHz": 11.6}, "Pd2": {"Vzz_1e21_V_per_m2": -2.86, "asymmetry": 0.2, "isotope": "105Pd", "quadrupole_coupling_size_MHz": 45.6, "highest_NQR_line_MHz": 13.6}, "Pd3": {"Vzz_1e21_V_per_m2": 5.06, "asymmetry": 0.48, "isotope": "105Pd", "quadrupole_coupling_size_MHz": 80.7, "highest_NQR_line_MHz": 23.3}, "Cu": {"Vzz_1e21_V_per_m2": 0.77, "asymmetry": 0.72, "Vzz_axis": "along c", "isotope": "63Cu", "quadrupole_coupling_size_MHz": 4.09, "highest_NQR_line_MHz": 2.21}, "Sb": {"Vzz_1e21_V_per_m2": -2.72, "asymmetry": 0.52, "isotope": "121Sb", "quadrupole_coupling_size_MHz": 35.7, "highest_NQR_line_MHz": 10.2}}}, "structure": {"cell": {"a": 4.168, "b": 7.331, "c": 11.591}, "sites": [["Pd", "4g", 0, 0.2981, 0], ["Pd", "4i", 0, 0, 0.141], ["Pd", "8l", 0, 0.2303, 0.3431], ["Cu", "2b", 0, 0.5, 0.5], ["Sb", "4j", 0.5, 0, 0.3103]], "relaxed_in": "r²SCAN", "starting_structure": "a calculated one from the Alexandria database"}, "ground_state": {"method": "r²SCAN", "program": "our DFT code", "energy_above_hull_meV_per_atom": 15, "magnetic_order": "none"}, "notes_on_the_results": {"notes": ["At Cu, a coarser mesh of k-points changes the gradient by 8%.", "By Löwdin's projections, Cu's d orbitals hold 9.79 electrons, and dxy + dx²−y² − (dxz + dyz)/2 − dz² is +0.01, with z along the axis of Vzz. These counts move charge from anions to cations, so they compare only between sites with like neighbours, and to about 0.03 electron. A positive imbalance makes Vzz more positive, but uneven p orbitals, which aren't counted, often outweigh it.", "The gradient at Pd1, Pd2 and Pd3 is what is left of large parts that cancel. In our repeats of gradients over 0.3 × 10²¹ V/m² that passed our other checks, our DFT code's and VASP's sizes differed by over a quarter at 3 of 36 sites of Pd and 12 of 55 of Pt.", "At Pd1, Pd2, Pd3 and Sb, a coarser mesh of k-points may change the gradient by up to a quarter, or by 0.04 × 10²¹ V/m² where it is small."]}, "run_times": {"this_property": ["Our DFT code, r²SCAN single point with electric field gradients (11 atoms, 1,080 k-points): 19 s on 16 vCPUs (AMD EPYC).", "Our DFT code, r²SCAN single point with electric field gradients (11 atoms, 540 k-points): 23 s on 4 vCPUs (AMD EPYC).", "Our DFT code, r²SCAN single point (11 atoms, 540 k-points): 53 s on 4 vCPUs (AMD EPYC).", "Together these used 10 vCPU-minutes."]}}